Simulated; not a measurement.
{"formula": "MnFe(PO4)2", "space_group": "Pmn2_1", "property": "lattice thermal conductivity", "of": {"temperature_K": 600}, "method": {"name": "the phonons' Boltzmann equation with three-phonon, four-phonon and isotope scattering but none by spins, and wave-like tunnelling between branches, on forces from r²SCAN+U", "program": "The DFT code, phono3py 4.13 and FourPhonon 1.3, with our own scripts for the force constants", "known_error": "In our test of r²SCAN near 300 K on 7 crystals with such strongly damped phonons, it was typically a factor of 1.4 from the measured value, and mostly too low. None of those was a metal or a magnet, or held hydrogen."}, "notes": ["The crystal is taken as perfectly ordered, and any mixing of its elements on one kind of site, as in a solid solution, would usually lower the conductivity, and greatly if their masses differ widely.", "The conductivity is a mean over directions, for the perfect lattice as it is at 0 K, whether or not that survives to this temperature.", "The force constants were fitted to the forces in 70 randomly displaced supercells, with Born charges found by perturbation theory with PBEsol+U, on the crystal as relaxed in that, with a U of 3.5 eV on Fe and 3.9 eV on Mn.", "The forces are those of the antiferromagnetic state that was calculated, at 0 K. Heat that the spins carry is left out, and so is their scattering of phonons. That scattering would lower the lattice's part, above all where the spins are disordered. In our test at 300 K, MnF₂, MnO and MnTe, and NiO and Fe₂O₃ with a U, came out at 0.7 to 1.4 times their measured conductivities, but Cr₂O₃ at 3.4 times.", "The strongest bonds set the cubic forces' share, which says little of a loosely held atom.", "The carriers' medians are weighted by the heat that each mode carries, and that of the free path needn't be the product of the other two. These medians follow whichever modes still carry the heat, so more scattering can raise them.", "Branches are counted from the lowest at each wavevector.", "The phonons' mesh has 315 wavevectors, and a listed mode's share of the heat is that of all its equivalent wavevectors together. The modes nearest Γ also stand for the longer waves that the mesh misses, so their shares, and those of the lowest frequencies, depend on the mesh. The four-phonon rates are sampled at random, so the lifetime and share of a mode that is scattered mostly that way can be far off.", "Tunnelling between branches is in the conductivity, and is left out of the shares of the heat and of the medians.", "An element's sites are numbered in the order in which the structure lists them.", "The heat capacity and the diffusivity too are the vibrations' alone.", "Wavevectors q are in the reciprocal axes of the conventional cell.", "The remaining notes are on the crystal's structure and ground state.", "In our tests on oxides, the gap in r²SCAN with a U missed measured ones by 0.5 eV on average, and was about as often too wide as too narrow.", "r²SCAN+U can choose the wrong magnetic order, or give one to a crystal that really has none."], "caution": "Some of these results are doubtful; see the notes after them.", "structure": {"cell": {"a": 5.898, "b": 9.765, "c": 4.81}, "sites": [["Mn", "2a", 0, 0.0354, 0], ["Fe", "2a", 0, 0.5249, 0.377], ["P", "2a", 0, 0.3446, 0.8255], ["P", "2a", 0, 0.8487, 0.5205], ["O", "2a", 0, 0.1914, 0.7655], ["O", "2a", 0, 0.3688, 0.136], ["O", "2a", 0, 0.6951, 0.5708], ["O", "2a", 0, 0.8735, 0.2061], ["O", "4b", 0.2021, 0.4189, 0.6777], ["O", "4b", 0.2035, 0.9185, 0.6665]], "relaxed_in": "r²SCAN+U (U = 1.7 eV on Mn and 2.5 eV on Fe)", "starting_structure": "a calculated one from the Alexandria database"}, "values": {"conductivity_W_per_m_K": 2.5, "conductivity_by_axis_W_per_m_K": {"a": 2.8, "b": 2.4, "c": 2.4}, "isotopically_pure_conductivity_W_per_m_K": 2.5, "conductivity_in_100_nm_grains_W_per_m_K": 2.2, "conductivity_by_axis_within_one_100_nm_grain_W_per_m_K": {"a": 2.5, "b": 2.0, "c": 2.0}, "frequency_below_which_heat_is_carried_in_100_nm_grains_cm-1": {"50%": 77, "90%": 272}, "percent_of_heat_by_the_lowest_three_branches_in_100_nm_grains": 65, "lattice_thermal_diffusivity_mm2_per_s": 0.81, "isochoric_heat_capacity_MJ_per_m3_K": 3.1, "heat_carriers": {"median_free_path_nm": 11, "median_speed_km_per_s": 3.5, "median_lifetime_ps": 3.1, "percent_of_heat_capacity_that_carries_half_the_heat": 0.64}, "frequency_below_which_heat_is_carried_cm-1": {"50%": 68, "90%": 215}, "percent_of_heat_by_frequency_cm-1": {"0 to 50": 31, "50 to 100": 42, "100 to 150": 13, "150 to 200": 4, "200 to 250": 2, "250 to 300": 1, "300 to 350": 1, "350 to 400": 2, "over 400": 5}, "percent_of_heat_by_branch": {"1": 18, "2": 35, "3": 17, "4": 9, "5": 3, "6": 2, "7 to 72": 16}, "modes_that_carry_the_most_heat": [{"branch": 2, "at": "q = (0, 1/5, 1/9)", "equivalent_wavevectors": 4, "frequency_cm-1": 38, "speed_km_per_s": 3.6, "lifetime_ps": 23, "percent_of_heat": 4.8}, {"branch": 2, "at": "q = (0, 1/5, 0)", "equivalent_wavevectors": 2, "frequency_cm-1": 25, "speed_km_per_s": 3.5, "lifetime_ps": 35, "percent_of_heat": 3.6}, {"branch": 2, "at": "q = (1/7, 1/5, 1/9)", "equivalent_wavevectors": 8, "frequency_cm-1": 58, "speed_km_per_s": 4.2, "lifetime_ps": 6.6, "percent_of_heat": 3.4}, {"branch": 2, "at": "q = (0, 0, 1/9)", "equivalent_wavevectors": 2, "frequency_cm-1": 29, "speed_km_per_s": 3.7, "lifetime_ps": 24, "percent_of_heat": 3.1}, {"branch": 2, "at": "q = (1/7, 0, 1/9)", "equivalent_wavevectors": 4, "frequency_cm-1": 46, "speed_km_per_s": 4.1, "lifetime_ps": 9.8, "percent_of_heat": 2.8}, {"branch": 3, "at": "q = (0, 0, 1/9)", "equivalent_wavevectors": 2, "frequency_cm-1": 44, "speed_km_per_s": 5.5, "lifetime_ps": 9.3, "percent_of_heat": 2.7}, {"branch": 3, "at": "q = (0, 1/5, 0)", "equivalent_wavevectors": 2, "frequency_cm-1": 42, "speed_km_per_s": 5.2, "lifetime_ps": 11, "percent_of_heat": 2.5}, {"branch": 1, "at": "q = (1/7, 1/5, 1/9)", "equivalent_wavevectors": 8, "frequency_cm-1": 46, "speed_km_per_s": 3.4, "lifetime_ps": 7.2, "percent_of_heat": 2.5}], "heat_capacity_weighted_anharmonic_linewidth_percent_of_frequency": 4.6, "cubic_forces_at_classical_thermal_displacements_percent_of_harmonic": 18, "four_phonon_percent_of_heat_carrying_phonons_scattering": 16, "tunnelling_percent_of_conductivity": 25}, "ground_state": {"method": "r²SCAN+U", "program": "dft", "energy_above_hull_meV_per_atom": 11, "magnetic_order": "antiferromagnetic"}, "notes_on_the_results": {"notes": ["The conductivity would be 17% higher without four-phonon scattering, and 1% lower in the relaxation-time approximation.", "Our own correction for the longest sound waves, which phono3py's mesh samples poorly, gives 11% of the conductivity.", "The grains' walls are taken to scatter every phonon. The conductivity in grains includes 0.63 W/(m K) of tunnelling, which was calculated again with the walls' scattering added to the modes' widths. The values by axis within one grain include tunnelling.", "Tunnelling isn't calculated again for the mean values without four-phonon scattering and with one isotope of each element, but is held at 0.63 W/(m K).", "By the fitted force constants, the lowest optical mode at Γ is 47 cm⁻¹, moving the atoms mostly along a, with 68% of its kinetic energy on O (60% on O6), 17% on P (15% on P2) and 15% on Mn; and the lowest mode of the waves that double the cell, at q = (0, 1/2, 0), is 34 cm⁻¹, moving the atoms mostly along a, with 54% of its kinetic energy on O (35% on O6), 20% on P (11% on P2), 15% on Fe and 11% on Mn. Under 40 cm⁻¹ the fit can be off by tens of cm⁻¹, and can hide a weak instability. A mode can be low because its atoms are heavy, so these shares needn't show which atom is held most loosely. But a separate calculation by frozen waves gave 3 cm⁻¹ for the lowest mode of the waves that double the cell. So at least one of the two calculations is off there, and the conductivity may be too.", "At 600 K its phonons are strongly damped. Heat then also shifts their frequencies, which is left out, and can change the value by a third or more.", "In its harmonic spectrum, by frozen waves, a mode at Γ or on the zone's boundary is too soft, beside the calculation's noise, to be sure of its frequency or that it's real."]}, "run_times": {"this_property": ["Drawing of randomly displaced supercells: 2 s on 4 vCPUs (AMD EPYC).", "r²SCAN+U single point, 74 runs (spin-polarised): from 19 s (72 atoms, 12 k-points) to 2.5 min (120 atoms, 6 k-points) on 16 vCPUs, summing to 77 min.", "PBEsol+U single point, 4 runs (24 atoms, spin-polarised): from 14 s to 36 s (both of those: 16 k-points, light settings) on 4 vCPUs, summing to 1.7 min.", "PBEsol+U single point (24 atoms, 144 k-points, spin-polarised): 27 s on 16 vCPUs (AMD EPYC).", "PBEsol+U search for the lowest filling of the orbitals, 2 runs (24 atoms, 12 k-points, spin-polarised, light settings): 16 to 25 s each on 4 vCPUs.", "PBEsol+U relaxation (24 atoms, 36 k-points, spin-polarised, 7 steps): 17 s on 16 vCPUs (AMD EPYC).", "PBEsol+U single point with band energies, 3 runs (24 atoms, 144 k-points, spin-polarised): from 24 s (bands at 10 k-points) to 50 s (bands at 96 k-points) on 16 vCPUs (AMD EPYC), summing to 1.7 min.", "PBEsol+U DFPT permittivity and Born charges with their ground state (24 atoms, 80 k-points, further k-points of its own for the field's response, spin-polarised): 5.2 min on 16 vCPUs (Intel Xeon).", "phono3py and FourPhonon, phonon Boltzmann transport with three-phonon scattering and randomly sampled four-phonon processes, after a fit of force constants to given forces (24 atoms, 315 three-phonon q-points): 6.0 min on 16 vCPUs (Intel Xeon).", "Together these used 24 vCPU-hours."]}}